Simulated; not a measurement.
{"material": "HfPd₃ on AlN(000-1)", "family": "contacts to nitride semiconductors", "design": {"semiconductor": "AlN", "face": "(000-1)", "contact": "HfPd3"}, "name": "HfPd₃ on AlN(000-1)", "semiconductor": "AlN", "semiconductor_face": "(000-1)", "contact": "HfPd3", "contact_structure": "relaxed from COD 1523506", "contact_space_group": "P6_3/mmc", "spin": "none, so any magnetic order is left out", "terminating_element": null, "segregated_element": null, "method": "Periodic cells of alternating semiconductor and contact, each with two interfaces and its own orientation of the contact, which takes the strain. The learned potential PET-MAD chose each cell's endings and arrangement. Our DFT code then relaxed all but the semiconductor's middle in r²SCAN (PAW, 480 eV). A barrier joins r²SCAN's Fermi level to the bulk's HSE06 band edges through the electrostatic potential in that middle, with spin–orbit coupling in the valence edge. It is the named face's, and the interface energy is the mean of that face's and the opposite one's. The interface energy is against the bulk semiconductor and the strained contact, whose strain energy is the learned potential's, at the chemical potentials given, which are in the middle of any range that is left free, and against the pure element for any added atoms. That with no reservoir has each cell at the potentials that favour it least, of those that the two crystals allow. A relaxation has settled once its forces are under 0.12 eV/Å and the next step promises under 0.03 eV, or once they are under 0.35 eV/Å and two steps have gained under 0.03 eV.", "check_against_measurements": {"summary": "This method failed its comparison with measurements on such contacts. Against published electron barriers of 13 contacts on GaN and AlN, it was 1.16 eV off (root mean square), though studies of n-type and p-type layers differ by more than that among themselves. Within one study, the difference between two contacts was 1.00 eV off, which is worse than the 0.42 eV of predicting none. AlGaN₂, BN, most compounds and interface energies are unchecked. That comparison came before the search was made to favour stoichiometric faces, and a rerun of most of its cases was still worse than predicting none. The calculated gaps of GaN and AlN are 3.15 and 5.61 eV, against a measured 3.43 (Liu et al., MRS Proceedings) and 6.02 (Physical Review B 82, 075208, 2010). So these values are this method's, and aren't known to be a real contact's.", "properties": {}}, "notes": ["on this polar face the barrier is rough, as the potential's slope in the semiconductor's middle is followed in a straight line to the face", "every interface is clean and at 0 K; the search lets the outer 3 to 4 Å of each crystal mix, which for a reactive metal can take up most or all of the contact, as that may be only 11 Å thick", "the search is short and can miss the lowest arrangement, and the barriers have no image lowering or band bending", "the k-mesh is shifted to leave out the zone's centre, so states at a band's very edge aren't sampled; a negative barrier means that the Fermi level lies in the band, and its size is rough", "VASP supplied the band edges' small steps from the k-mesh to the true extrema, and the spin–orbit shift", "in choosing the cells, any more or less N than a stoichiometric face has was priced at whichever end of the semiconductor's range of chemical potentials favours it least", "the search could add or remove outer atoms, so the element that meets the contact needn't be the one that usually ends this face"], "electron_barrier_eV": 3.04, "hole_barrier_eV": 2.57, "hse06_band_gap_eV": 5.61, "interface_energy_J_per_m2": 2.17, "interface_energy_with_no_reservoir_J_per_m2": 2.17, "values_are": "means over the cells", "cells_without_a_result": 0, "barrier_standard_error_eV": 0.47, "barrier_standard_error_is": "from these cells' scatter", "chemical_potentials_against_the_elements_eV": {"Al": -1.63, "N": -1.63, "Hf": -1.78, "Pd": -0.59}, "cells": [{"contact_face": "(10-10)", "contact_strains_percent": [1.0, -4.3], "area_angstrom2": 50.1, "formula": "Al54Hf11N54Pd33", "electron_barrier_eV": 3.51, "hole_barrier_eV": 2.1, "interface_energy_J_per_m2": 2.29, "rough_electron_barrier_at_the_opposite_face_eV": 2.48, "k_mesh": [6, 4, 1], "largest_force_eV_per_angstrom": 0.105, "relaxation_settled": true, "thickest_mixed_layer_angstrom": 0.0, "contact_atoms": 44, "contact_atoms_over_3.6_angstrom_from_the_semiconductors": 31, "structure_from_the_learned_potential": {"lattice_angstrom": [[4.659, 2.69, 0.0], [-4.659, 8.069, 0.0], [-0.35, 3.154, 36.811]], "species": ["Pd", "Pd", "Hf", "Hf", "Pd", "Pd", "Hf", "Pd", "Pd", "Pd", "Pd", "Pd", "Al", "Al", "Al", "Al", "Al", "Al", "N", "N", "N", "N", "N", "N", "Al", "Al", "Al", "Al", "Al", "Al", "N", "N", "N", "N", "N", "N", "Al", "Al", "Al", "Al", "Al", "Al", "N", "N", "N", "N", "N", "N", "Al", "Al", "Al", "Al", "Al", "Al", "N", "N", "N", "N", "N", "N", "Al", "Al", "Al", "Al", "Al", "Al", "N", "N", "N", "N", "N", "N", "Al", "Al", "Al", "Al", "Al", "Al", "N", "N", "N", "N", "N", "N", "Al", "Al", "Al", "Al", "Al", "Al", "N", "N", "N", "N", "N", "N", "Al", "Al", "Al", "Al", "Al", "Al", "N", "N", "N", "N", "N", "N", "Al", "Al", "Al", "Al", "Al", "Al", "N", "N", "N", "N", "N", "N", "Hf", "Pd", "Hf", "Pd", "Pd", "Pd", "Hf", "Pd", "Pd", "Pd", "Pd", "Pd", "Pd", "Hf", "Pd", "Pd", "Hf", "Hf", "Pd", "Pd", "Pd", "Pd", "Hf", "Pd", "Pd", "Pd", "Pd", "Pd", "Pd", "Hf", "Pd", "Pd"], "cartesian_positions_angstrom": [[-4.249, 7.381, -14.81], [-1.924, 3.347, -14.818], [0.401, 4.704, -14.788], [-1.912, 8.719, -14.766], [0.417, 7.388, -13.906], [-1.941, 6.028, -13.867], [3.864, 3.997, -13.197], [1.552, 2.666, -12.917], [-0.79, 4.018, -12.38], [-3.104, 8.029, -12.371], [1.529, 5.404, -12.372], [-0.74, 9.348, -12.362], [-3.089, 5.392, -10.372], [1.559, 2.692, -10.339], [0.021, 5.333, -10.248], [-1.582, 8.108, -10.238], [-1.554, 2.699, -10.224], [-4.648, 8.062, -10.217], [-1.544, 6.278, -9.751], [1.546, 6.312, -9.688], [3.111, 3.588, -9.684], [0.028, 8.942, -9.682], [1.536, 0.92, -9.621], [0.012, 3.559, -9.624], [-1.556, 6.273, -7.776], [3.101, 3.584, -7.745], [1.551, 6.287, -7.744], [0.009, 8.959, -7.739], [1.548, 0.907, -7.719], [0.006, 3.577, -7.722], [-0.004, 5.386, -7.194], [-1.549, 8.061, -7.193], [-3.097, 5.384, -7.183], [3.098, 5.378, -7.18], [-0.005, 10.753, -7.178], [1.559, 2.693, -7.155], [1.558, 8.071, -5.264], [-1.551, 8.065, -5.269], [3.103, 5.379, -5.262], [-0.002, 5.383, -5.269], [-0.002, -0.002, -5.262], [1.556, 2.692, -5.252], [0.0, 8.962, -4.692], [1.554, 0.893, -4.691], [1.551, 6.277, -4.691], [-1.552, 6.276, -4.688], [3.108, 3.588, -4.683], [-0.002, 3.588, -4.691], [0.0, 8.966, -2.781], [1.553, 0.897, -2.781], [1.553, 6.276, -2.781], [-1.553, 6.276, -2.781], [3.106, 3.586, -2.781], [0.0, 3.586, -2.781], [1.553, 8.069, -2.193], [-1.553, 8.069, -2.193], [3.106, 5.38, -2.193], [0.0, 5.38, -2.193], [0.0, 0.0, -2.193], [1.553, 2.69, -2.193], [1.553, 8.069, -0.294], [-1.553, 8.069, -0.294], [3.106, 5.38, -0.294], [0.0, 5.38, -0.294], [0.0, 0.0, -0.294], [1.553, 2.69, -0.294], [0.0, 8.966, 0.294], [1.553, 0.897, 0.294], [1.553, 6.276, 0.294], [-1.553, 6.276, 0.294], [3.106, 3.586, 0.294], [0.0, 3.586, 0.294], [0.0, 8.966, 2.193], [1.553, 0.897, 2.193], [1.553, 6.276, 2.193], [-1.553, 6.276, 2.193], [3.106, 3.586, 2.193], [0.0, 3.586, 2.193], [1.553, 8.069, 2.781], [-1.553, 8.069, 2.781], [3.106, 5.38, 2.781], [0.0, 5.38, 2.781], [0.0, 0.0, 2.781], [1.553, 2.69, 2.781], [1.554, 8.073, 4.674], [-1.553, 8.076, 4.677], [3.106, 5.375, 4.676], [0.003, 5.376, 4.671], [-0.001, 0.001, 4.677], [1.555, 2.687, 4.687], [0.002, 8.969, 5.283], [1.547, 0.89, 5.285], [1.553, 6.278, 5.27], [-1.547, 6.28, 5.26], [3.109, 3.585, 5.291], [-0.004, 3.584, 5.274], [-1.529, 6.293, 7.135], [1.557, 6.28, 7.154], [-0.011, 3.573, 7.163], [0.003, 8.982, 7.177], [-3.124, 8.952, 7.185], [3.104, 3.578, 7.197], [1.541, 2.68, 7.747], [-3.072, 5.397, 7.749], [0.005, 5.377, 7.753], [-1.544, 8.072, 7.76], [3.082, 5.383, 7.788], [-0.012, 10.747, 7.841], [-2.985, 5.448, 9.6], [0.028, 5.318, 9.62], [1.503, 2.626, 9.628], [-1.589, 8.134, 9.64], [3.069, 5.408, 9.688], [-4.652, 8.055, 9.79], [-0.018, 3.563, 10.194], [3.028, 3.592, 10.272], [-3.105, 8.957, 10.268], [-1.42, 6.344, 10.285], [1.482, 6.346, 10.305], [0.052, 8.874, 10.32], [0.216, 7.27, 11.767], [-0.008, 2.828, 12.249], [2.552, 3.694, 12.306], [-2.33, 6.369, 12.289], [-2.361, 9.186, 12.861], [0.042, 10.496, 13.065], [-1.173, 4.529, 13.825], [1.22, 5.764, 13.882], [-1.123, 7.197, 14.596], [1.184, 8.484, 14.623], [3.57, 4.511, 14.666], [1.224, 3.13, 14.713], [-3.433, 8.502, 15.437], [-1.138, 9.866, 15.417], [0.05, 5.159, 16.281], [2.376, 6.487, 16.289], [-2.283, 6.501, 17.054], [0.076, 2.452, 17.137], [2.399, 3.81, 17.131], [0.046, 7.846, 17.1], [0.047, 10.522, 17.944], [-2.263, 9.19, 17.957], [1.208, 5.828, 18.732], [-1.115, 4.482, 18.774], [1.224, 3.142, 19.574], [-1.113, 7.172, 19.557], [3.551, 4.482, 19.576], [1.216, 8.519, 19.554], [-1.114, 9.857, 20.392], [-3.444, 8.516, 20.485], [2.39, 6.504, 21.209], [0.042, 5.148, 21.223]]}, "structure_relaxed_in_r2scan": {"lattice_angstrom": [[4.659, 2.69, 0.0], [-4.659, 8.069, 0.0], [-0.191, 3.125, 36.809]], "species": ["Pd", "Pd", "Hf", "Hf", "Pd", "Pd", "Hf", "Pd", "Pd", "Pd", "Pd", "Pd", "Al", "Al", "Al", "Al", "Al", "Al", "N", "N", "N", "N", "N", "N", "Al", "Al", "Al", "Al", "Al", "Al", "N", "N", "N", "N", "N", "N", "Al", "Al", "Al", "Al", "Al", "Al", "N", "N", "N", "N", "N", "N", "Al", "Al", "Al", "Al", "Al", "Al", "N", "N", "N", "N", "N", "N", "Al", "Al", "Al", "Al", "Al", "Al", "N", "N", "N", "N", "N", "N", "Al", "Al", "Al", "Al", "Al", "Al", "N", "N", "N", "N", "N", "N", "Al", "Al", "Al", "Al", "Al", "Al", "N", "N", "N", "N", "N", "N", "Al", "Al", "Al", "Al", "Al", "Al", "N", "N", "N", "N", "N", "N", "Al", "Al", "Al", "Al", "Al", "Al", "N", "N", "N", "N", "N", "N", "Hf", "Pd", "Hf", "Pd", "Pd", "Pd", "Hf", "Pd", "Pd", "Pd", "Pd", "Pd", "Pd", "Hf", "Pd", "Pd", "Hf", "Hf", "Pd", "Pd", "Pd", "Pd", "Hf", "Pd", "Pd", "Pd", "Pd", "Pd", "Pd", "Hf", "Pd", "Pd"], "cartesian_positions_angstrom": [[-4.212, 7.399, -14.798], [-1.885, 3.366, -14.809], [0.435, 4.725, -14.752], [-1.871, 8.723, -14.738], [0.453, 7.404, -13.91], [-1.902, 6.043, -13.831], [3.897, 4.016, -13.193], [1.602, 2.686, -12.979], [-0.734, 4.017, -12.362], [-3.079, 8.066, -12.356], [1.533, 5.446, -12.361], [-0.703, 9.318, -12.351], [-3.085, 5.395, -10.332], [1.561, 2.695, -10.395], [0.016, 5.346, -10.274], [-1.574, 8.098, -10.263], [-1.556, 2.701, -10.237], [-4.648, 8.06, -10.235], [-1.543, 6.28, -9.71], [1.547, 6.314, -9.668], [3.111, 3.588, -9.685], [0.029, 8.942, -9.661], [1.541, 0.925, -9.625], [0.018, 3.563, -9.628], [-1.552, 6.275, -7.78], [3.102, 3.584, -7.768], [1.551, 6.286, -7.752], [0.008, 8.959, -7.748], [1.55, 0.908, -7.741], [0.008, 3.578, -7.743], [-0.002, 5.384, -7.179], [-1.55, 8.065, -7.179], [-3.097, 5.384, -7.17], [3.1, 5.378, -7.175], [-0.004, 10.755, -7.173], [1.56, 2.694, -7.154], [1.557, 8.071, -5.266], [-1.552, 8.067, -5.271], [3.104, 5.378, -5.269], [-0.001, 5.382, -5.271], [-0.002, -0.0, -5.268], [1.556, 2.692, -5.26], [0.001, 8.965, -4.686], [1.554, 0.894, -4.686], [1.553, 6.277, -4.686], [-1.552, 6.277, -4.683], [3.108, 3.588, -4.68], [-0.002, 3.588, -4.686], [0.0, 8.966, -2.781], [1.553, 0.897, -2.781], [1.553, 6.276, -2.781], [-1.553, 6.276, -2.781], [3.106, 3.586, -2.781], [0.0, 3.586, -2.781], [1.553, 8.069, -2.193], [-1.553, 8.069, -2.193], [3.106, 5.38, -2.193], [0.0, 5.38, -2.193], [0.0, 0.0, -2.193], [1.553, 2.69, -2.193], [1.553, 8.069, -0.294], [-1.553, 8.069, -0.294], [3.106, 5.38, -0.294], [0.0, 5.38, -0.294], [0.0, 0.0, -0.294], [1.553, 2.69, -0.294], [0.0, 8.966, 0.294], [1.553, 0.897, 0.294], [1.553, 6.276, 0.294], [-1.553, 6.276, 0.294], [3.106, 3.586, 0.294], [0.0, 3.586, 0.294], [0.0, 8.966, 2.193], [1.553, 0.897, 2.193], [1.553, 6.276, 2.193], [-1.553, 6.276, 2.193], [3.106, 3.586, 2.193], [0.0, 3.586, 2.193], [1.553, 8.069, 2.781], [-1.553, 8.069, 2.781], [3.106, 5.38, 2.781], [0.0, 5.38, 2.781], [0.0, 0.0, 2.781], [1.553, 2.69, 2.781], [1.553, 8.07, 4.685], [-1.558, 8.076, 4.684], [3.106, 5.377, 4.683], [-0.0, 5.373, 4.678], [-0.005, 0.004, 4.684], [1.552, 2.687, 4.699], [-0.002, 8.971, 5.258], [1.544, 0.891, 5.279], [1.55, 6.271, 5.259], [-1.546, 6.279, 5.251], [3.105, 3.591, 5.283], [-0.006, 3.584, 5.275], [-1.529, 6.287, 7.145], [1.545, 6.267, 7.154], [-0.016, 3.582, 7.185], [-0.015, 8.982, 7.158], [-3.122, 8.955, 7.197], [3.101, 3.584, 7.201], [1.54, 2.688, 7.735], [-3.098, 5.39, 7.68], [0.003, 5.376, 7.758], [-1.547, 8.069, 7.736], [3.078, 5.386, 7.787], [-0.016, 10.746, 7.807], [-3.03, 5.427, 9.528], [0.008, 5.354, 9.679], [1.5, 2.635, 9.632], [-1.58, 8.102, 9.65], [3.054, 5.442, 9.71], [-4.649, 8.046, 9.764], [-0.012, 3.563, 10.203], [3.038, 3.599, 10.255], [-3.109, 8.955, 10.199], [-1.515, 6.304, 10.159], [1.477, 6.382, 10.306], [0.046, 8.882, 10.276], [0.44, 7.515, 11.908], [0.187, 2.753, 12.237], [2.743, 3.664, 12.289], [-2.02, 6.401, 12.252], [-2.093, 9.174, 12.986], [0.302, 10.514, 13.05], [-0.923, 4.516, 13.757], [1.457, 5.754, 13.844], [-0.896, 7.151, 14.622], [1.415, 8.454, 14.582], [3.778, 4.489, 14.666], [1.435, 3.121, 14.7], [-3.224, 8.483, 15.491], [-0.903, 9.836, 15.38], [0.27, 5.148, 16.269], [2.577, 6.476, 16.266], [-2.075, 6.479, 17.06], [0.272, 2.438, 17.123], [2.601, 3.792, 17.131], [0.251, 7.842, 17.098], [0.241, 10.507, 17.979], [-2.056, 9.183, 17.972], [1.415, 5.817, 18.713], [-0.912, 4.468, 18.772], [1.418, 3.13, 19.579], [-0.911, 7.154, 19.559], [3.745, 4.466, 19.585], [1.414, 8.501, 19.565], [-0.918, 9.842, 20.395], [-3.238, 8.505, 20.481], [2.589, 6.492, 21.202], [0.239, 5.136, 21.212]]}}, {"contact_face": "(0001)", "contact_strains_percent": [-4.3, -4.3], "area_angstrom2": 25.1, "formula": "Al27Hf8N27Pd24", "electron_barrier_eV": 2.57, "hole_barrier_eV": 3.04, "interface_energy_J_per_m2": 2.05, "rough_electron_barrier_at_the_opposite_face_eV": 2.93, "k_mesh": [6, 6, 1], "largest_force_eV_per_angstrom": 0.032, "relaxation_settled": true, "thickest_mixed_layer_angstrom": 0.0, "contact_atoms": 32, "contact_atoms_over_3.6_angstrom_from_the_semiconductors": 24, "structure_from_the_learned_potential": {"lattice_angstrom": [[4.659, 2.69, 0.0], [-4.659, 2.69, 0.0], [1.551, 0.891, 41.943]], "species": ["Pd", "Pd", "Pd", "Hf", "Hf", "Pd", "Pd", "Pd", "Al", "Al", "Al", "N", "N", "N", "Al", "Al", "Al", "N", "N", "N", "Al", "Al", "Al", "N", "N", "N", "Al", "Al", "Al", "N", "N", "N", "Al", "Al", "Al", "N", "N", "N", "Al", "Al", "Al", "N", "N", "N", "Al", "Al", "Al", "N", "N", "N", "Al", "Al", "Al", "N", "N", "N", "Al", "Al", "Al", "N", "N", "N", "Hf", "Pd", "Pd", "Pd", "Pd", "Pd", "Pd", "Hf", "Hf", "Pd", "Pd", "Pd", "Pd", "Pd", "Pd", "Hf", "Hf", "Pd", "Pd", "Pd", "Pd", "Pd", "Pd", "Hf"], "cartesian_positions_angstrom": [[3.866, 2.257, -15.217], [-0.789, 2.224, -15.219], [1.567, 3.588, -15.216], [-3.111, 3.585, -15.077], [-0.005, 3.584, -13.023], [-0.023, 0.905, -12.695], [2.342, 2.253, -12.696], [-2.333, 2.22, -12.693], [0.017, 0.048, -10.27], [-1.601, 2.677, -10.27], [1.589, 2.653, -10.27], [0.001, 3.586, -9.777], [-1.551, 0.896, -9.641], [-3.104, 3.586, -9.608], [-0.0, 3.586, -7.778], [-1.553, 0.896, -7.729], [-3.105, 3.586, -7.715], [-1.54, 2.692, -7.18], [1.543, 2.699, -7.18], [-0.002, 5.366, -7.18], [-1.546, 2.691, -5.263], [-0.001, -0.007, -5.263], [1.549, 2.694, -5.263], [1.553, 0.896, -4.694], [-1.553, 0.896, -4.691], [0.0, 3.586, -4.68], [1.553, 0.897, -2.781], [-1.553, 0.897, -2.781], [0.0, 3.586, -2.781], [-1.553, 2.69, -2.193], [0.0, 0.0, -2.193], [1.553, 2.69, -2.193], [-1.553, 2.69, -0.294], [0.0, 0.0, -0.294], [1.553, 2.69, -0.294], [1.553, 0.897, 0.294], [-1.553, 0.897, 0.294], [0.0, 3.586, 0.294], [1.553, 0.897, 2.193], [-1.553, 0.897, 2.193], [0.0, 3.586, 2.193], [-1.553, 2.69, 2.781], [0.0, 0.0, 2.781], [1.553, 2.69, 2.781], [-1.553, 2.69, 4.673], [0.001, -0.002, 4.673], [1.555, 2.69, 4.673], [1.55, 0.898, 5.281], [-1.55, 0.898, 5.281], [0.0, 3.583, 5.281], [0.0, 3.578, 7.164], [1.545, 0.901, 7.164], [-1.545, 0.901, 7.164], [1.568, 2.699, 7.782], [-1.568, 2.699, 7.782], [0.001, 5.362, 7.782], [1.633, 2.735, 9.657], [-1.63, 2.734, 9.657], [0.002, 5.289, 9.657], [-1.467, 0.945, 10.294], [0.001, 3.488, 10.296], [1.468, 0.945, 10.297], [-0.0, 1.793, 11.846], [-2.379, 3.172, 12.563], [-0.005, 4.425, 12.567], [2.381, 3.165, 12.569], [-0.799, 3.109, 14.821], [1.54, 1.814, 14.824], [3.906, 3.126, 14.829], [1.548, 4.476, 14.936], [-1.56, 4.474, 17.107], [0.755, 3.118, 17.242], [-1.538, 1.781, 17.244], [0.765, 0.462, 17.246], [3.877, 3.128, 19.597], [1.55, 1.787, 19.598], [-0.783, 3.131, 19.6], [1.547, 4.475, 19.615], [-0.006, 1.785, 21.98], [2.332, 3.116, 21.975], [-0.025, 4.477, 21.976], [-2.327, 3.148, 21.977], [-0.784, 3.137, 24.373], [1.554, 1.786, 24.374], [3.872, 3.127, 24.376], [1.546, 4.476, 24.298]]}, "structure_relaxed_in_r2scan": {"lattice_angstrom": [[4.659, 2.69, 0.0], [-4.659, 2.69, 0.0], [1.55, 0.891, 41.912]], "species": ["Pd", "Pd", "Pd", "Hf", "Hf", "Pd", "Pd", "Pd", "Al", "Al", "Al", "N", "N", "N", "Al", "Al", "Al", "N", "N", "N", "Al", "Al", "Al", "N", "N", "N", "Al", "Al", "Al", "N", "N", "N", "Al", "Al", "Al", "N", "N", "N", "Al", "Al", "Al", "N", "N", "N", "Al", "Al", "Al", "N", "N", "N", "Al", "Al", "Al", "N", "N", "N", "Al", "Al", "Al", "N", "N", "N", "Hf", "Pd", "Pd", "Pd", "Pd", "Pd", "Pd", "Hf", "Hf", "Pd", "Pd", "Pd", "Pd", "Pd", "Pd", "Hf", "Hf", "Pd", "Pd", "Pd", "Pd", "Pd", "Pd", "Hf"], "cartesian_positions_angstrom": [[3.867, 2.266, -15.222], [-0.785, 2.222, -15.223], [1.573, 3.594, -15.226], [-3.105, 3.59, -15.069], [-0.004, 3.591, -12.981], [-0.026, 0.893, -12.717], [2.333, 2.271, -12.725], [-2.313, 2.225, -12.725], [0.001, 0.061, -10.288], [-1.607, 2.66, -10.291], [1.605, 2.658, -10.292], [-0.0, 3.586, -9.784], [-1.554, 0.896, -9.61], [-3.106, 3.586, -9.616], [-0.0, 3.586, -7.808], [-1.553, 0.896, -7.736], [-3.106, 3.586, -7.741], [-1.54, 2.698, -7.171], [1.539, 2.697, -7.171], [0.001, 5.364, -7.171], [-1.547, 2.694, -5.272], [0.0, -0.008, -5.272], [1.546, 2.693, -5.272], [1.553, 0.896, -4.684], [-1.553, 0.897, -4.685], [0.0, 3.586, -4.671], [1.553, 0.897, -2.781], [-1.553, 0.897, -2.781], [0.0, 3.586, -2.781], [-1.553, 2.69, -2.193], [0.0, 0.0, -2.193], [1.553, 2.69, -2.193], [-1.553, 2.69, -0.294], [0.0, 0.0, -0.294], [1.553, 2.69, -0.294], [1.553, 0.897, 0.294], [-1.553, 0.897, 0.294], [0.0, 3.586, 0.294], [1.553, 0.897, 2.193], [-1.553, 0.897, 2.193], [0.0, 3.586, 2.193], [-1.553, 2.69, 2.781], [0.0, 0.0, 2.781], [1.553, 2.69, 2.781], [-1.554, 2.69, 4.68], [-0.0, -0.002, 4.68], [1.554, 2.69, 4.68], [1.55, 0.897, 5.271], [-1.55, 0.897, 5.271], [0.0, 3.583, 5.271], [0.0, 3.578, 7.17], [1.546, 0.899, 7.17], [-1.546, 0.899, 7.171], [1.566, 2.695, 7.758], [-1.566, 2.696, 7.757], [0.0, 5.363, 7.758], [1.624, 2.73, 9.658], [-1.625, 2.729, 9.656], [-0.0, 5.298, 9.659], [-1.479, 0.94, 10.25], [0.001, 3.499, 10.252], [1.477, 0.937, 10.254], [-0.005, 1.804, 11.893], [-2.403, 3.194, 12.535], [-0.004, 4.41, 12.546], [2.399, 3.19, 12.546], [-0.802, 3.107, 14.785], [1.53, 1.822, 14.791], [3.906, 3.136, 14.796], [1.544, 4.485, 14.878], [-1.558, 4.483, 17.096], [0.757, 3.119, 17.211], [-1.536, 1.791, 17.213], [0.761, 0.472, 17.214], [3.875, 3.134, 19.566], [1.55, 1.794, 19.569], [-0.784, 3.142, 19.565], [1.548, 4.483, 19.575], [-0.009, 1.793, 21.947], [2.333, 3.117, 21.95], [-0.027, 4.483, 21.95], [-2.325, 3.158, 21.949], [-0.784, 3.143, 24.334], [1.552, 1.792, 24.334], [3.873, 3.132, 24.334], [1.549, 4.482, 24.302]]}}], "run_times": ["structure search with the learned potential PET-MAD, 2 runs (86 to 152 atoms): 475 to 627 s each on 16 vCPUs (Intel Xeon).", "r²SCAN relaxation in our DFT code, 2 runs (86 to 152 atoms): 240 to 501 s each on 16 vCPUs (Intel Xeon).", "r²SCAN single point in our DFT code (152 atoms): 990 s on 16 vCPUs (Intel Xeon).", "r²SCAN single point in our DFT code (86 atoms): 163 s on 16 vCPUs (Intel Xeon)."]}